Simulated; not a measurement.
{"formula": "Li2CoSnS4", "space_group": "Pc", "property": "surface energy and band edges", "of": {"face": "(0 1 1)", "terminations": ["0.5 Li (out of LiS), with S at 0.79 Å beneath it as cut", "Li0.5S (out of LiS), with CoS at 0.43 Å beneath it as cut"]}, "method": {"name": "r²SCAN on a slab, with HSE06 for the band edges that are marked so", "program": "dft", "known_error": "Magnets with a gap are untested, and on ten faces of other crystals ionisation energies were on average 0.8 eV too low in r²SCAN and 0.4 eV off in HSE06, and up to 1.7 and 1.1 too low."}, "notes": ["The slab was started in the crystal's magnetic order, and no other was tried at the face.", "The band edges are the crystal's own, and leave out the face's states in the gap, which either side may hold.", "The moments are sizes, for each element's outermost atoms, however deep those lie. Each is within a sphere whose radius is about 0.4 of its atom's shortest bond, so a change in that bond at the face changes the value by that alone.", "The cut shares one plane's atoms unevenly between the two sides, and a face that ends in a whole plane can have very different values.", "The cut breaks 7.6 Li–S (2.43 to 2.46 Å) and 3.0 Co–S (2.29 Å) bonds per nm², for the two new faces together.", "The slab's two sides differ, so its energy and stress are their means, and any pair of numbers is in the order of the terminations.", "The slab's atoms weren't shaken in DFT, so any distortion that orders the orbitals at the face may have been missed. In our tests with a U on six faces whose ions have a choice of orbitals, shaking lowered two surface energies, by 12 and 23%.", "The slab is bare and stoichiometric. A learned potential (PET-OMat) chose its cut and starting positions, from which r²SCAN relaxed it, with its middle held. A reconstruction may have been missed.", "The values leave out spin–orbit coupling.", "The remaining notes are on the crystal's structure and ground state.", "r²SCAN can choose the wrong magnetic order, or give one to a crystal that really has none."], "caution": "Some of these results are doubtful; see the notes after them.", "values": {"mean_surface_energy_J_per_m2": 0.5, "ionisation_energy_eV": [5.7, 5.88], "electron_affinity_eV": [4.17, 4.35], "ionisation_energy_hse06_eV": [6.56, 6.69], "electron_affinity_hse06_eV": [3.5, 3.64], "filled_surface_states_above_valence_top_eV": 0.42, "empty_surface_states_below_conduction_bottom_eV": 0.61, "mean_tensile_surface_stress_averaged_over_directions_N_per_m": 0.1, "outer_atoms_move_out_from_slab_middle_A": [{"Li": -1.56}, {"S": -0.01, "Li": -0.23}], "moment_within_spheres_of_topmost_atoms_μB": [{"Co": 2.34}, {"Co": 2.3}], "their_moment_within_spheres_in_the_crystal_μB": [{"Co": 2.37}, {"Co": 2.37}]}, "structure": {"cell": {"a": 6.365, "b": 6.707, "c": 10.184, "beta": 128.68}, "sites": [["Li", "2a", 0, 0.1628, 0], ["Li", "2a", 0.2536, 0.3359, 0.753], ["Co", "2a", 0.5018, 0.1725, 0.5041], ["Sn", "2a", 0.7454, 0.3282, 0.2501], ["S", "2a", 0.1354, 0.1752, 0.4995], ["S", "2a", 0.3767, 0.3169, 0.2607], ["S", "2a", 0.6195, 0.1504, 0.0041], ["S", "2a", 0.8565, 0.3306, 0.7406]], "relaxed_in": "r²SCAN", "starting_structure": "a measured one from the Crystallography Open Database", "slab": {"atoms": 96, "thickness_A": 15.4, "surface_cell": {"a": 6.37, "b": 20.8, "gamma": 90.0}}}, "ground_state": {"method": "r²SCAN", "program": "dft", "energy_above_hull_meV_per_atom": 0, "magnetic_order": "antiferromagnetic"}, "notes_on_the_results": {"notes": ["Relaxing forms new Li–S bonds of 2.49 Å in place of severed ones.", "It moves Li atoms by up to 2.3 Å, so the values are of a face that has rearranged, and may no longer end as it was cut.", "Another cut of this face, which the learned potential puts about as low or lower, wasn't calculated to the end or failed a check.", "The remaining notes are on the crystal's structure and ground state.", "Without a U, the gap in r²SCAN of a compound with moments on an open d shell can be several times too narrow."]}, "run_times": {"this_property": ["The learned potential PET-OMat, first guess at the structure, which DFT may not use (32 atoms): 12 s on 4 vCPUs (AMD EPYC).", "The learned potential PET-OMat, screening and relaxations of candidate slabs, 4 runs: from 85 s (at most 96 atoms, 1 face) to 6.2 min (at most 200 atoms, 6 faces) on 16 vCPUs, summing to 15 min.", "r²SCAN single point, 25 runs (spin-polarised): from 30 s (32 atoms, 20 k-points) to 27 min (64 atoms, 81 k-points, cell with vacuum) on 16 vCPUs, summing to 2.9 h.", "r²SCAN relaxation in a fixed cell, 10 runs (spin-polarised, cell with vacuum): from 2.0 min (32 atoms, 9 k-points, 6 steps) to 14 min (64 atoms, 36 k-points, 4 steps) on 16 vCPUs (Intel Xeon), summing to 61 min.", "r²SCAN single point with band energies, 4 runs (spin-polarised): from 21 s (32 atoms, 12 k-points, bands at 1 k-point) to 12 min (96 atoms, 10 k-points, bands at 11 k-points, cell with vacuum) on 16 vCPUs, summing to 32 min.", "HSE06 single point with band energies (32 atoms, 12 k-points, bands at 4 k-points, spin-polarised): 1.8 min on 32 vCPUs (Intel Xeon).", "HSE06 single point, 4 runs (spin-polarised, cell with vacuum): from 5.3 min (64 atoms, 2 k-points) to 15 min (64 atoms, 3 k-points) on 16 vCPUs (Intel Xeon), summing to 38 min.", "Together these used 87 vCPU-hours.", "These runs were for 5 cuts of its faces together."]}}